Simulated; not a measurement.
{"formula": "RbNa2InBr4", "space_group": "P2/m", "property": "Bader charges", "method": {"name": "r²SCAN+rVV10, with Bader's analysis of the density", "program": "our DFT code", "known_error": "In our tests on over 100 crystals, our DFT code's and VASP's mean charges of an element differed by 0.01 e in the median, and by about 0.3 e at most, in perchlorates, where our DFT code's match a calculation with all the electrons."}, "notes": ["A Bader charge is not an oxidation state: in a salt it's usually smaller, and in an alloy it also counts how the atoms share the space.", "Our own script averages the atoms' charges, and gives any maximum of the density on a bond between two like atoms of a non-metal or metalloid to those atoms.", "The remaining notes are on the crystal's structure and ground state.", "The gap of a halide in r²SCAN+rVV10 is typically 25 to 35% too narrow, by our tests."], "values": {"mean_charges_e": {"Rb": 0.83, "Na": 0.88, "In": 0.7, "Br": -0.82}, "mean_basin_volumes_Å3": {"Rb": 27.6, "Na": 9.9, "In": 32.1, "Br": 42.5}}, "structure": {"cell": {"a": 7.548, "b": 4.371, "c": 7.968, "beta": 108.44}, "sites": [["Rb", "1a", 0, 0, 0], ["Na", "1f", 0, 0.5, 0.5], ["Na", "1g", 0.5, 0, 0.5], ["In", "1e", 0.5, 0.5, 0], ["Br", "2m", 0.2428, 0, 0.7151], ["Br", "2n", 0.2669, 0.5, 0.2872]], "relaxed_in": "r²SCAN+rVV10", "starting_structure": "a calculated one from the Alexandria database"}, "ground_state": {"method": "r²SCAN+rVV10", "program": "our DFT code", "energy_above_hull_meV_per_atom": 44, "magnetic_order": "none"}, "run_times": {"this_property": ["Our DFT code, r²SCAN+rVV10 single point with Bader charges (8 atoms, 144 k-points): 22 s on 4 vCPUs (Intel Xeon)."]}}